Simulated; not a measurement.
{"formula": "Ca3Al2Sn2", "space_group": "Immm", "property": "optical response and colour of a metal", "method": {"name": "r²SCAN", "program": "dft", "known_error": "In our tests on 21 metals, its reflectance near 633 nm missed the measured one by 4 percentage points in the median, but by 19 to 28 in copper, TiN and AuAl₂, and in an earlier test by 38 in VN."}, "notes": ["The spectrum is that of independent particles, without local fields or spin–orbit coupling. The free electrons' damping isn't calculated, but taken as 0.1 eV. The transitions between bands are smeared by 0.1 eV, and their lifetimes, which would smooth peaks and dips, are left out.", "A reflectance is a flat surface's at normal incidence, and the colour is that of its mirror reflection in daylight. They and ε are means over polarisations. The film is free-standing and has that mean ε, and the sunlight is AM1.5G. The sphere is far smaller than the wavelength, and a value for a range is a mean over photon energy.", "The lowest plasmon is taken as the first energy at which ε₁ rises through zero with an ε₂ under 2, or under 5 if that zero is sharp. The strongest peak of energy loss can lie far higher. Over 8 eV ε₁ often grazes zero, so the plasmon can be many eV wide, and another zero could have counted. Its energy hasn't been tested against measurement."], "structure": {"cell": {"a": 4.375, "b": 4.692, "c": 19.216}, "sites": [["Ca", "2a", 0, 0, 0], ["Ca", "4j", 0.5, 0, 0.1832], ["Al", "4i", 0, 0, 0.435], ["Sn", "4j", 0.5, 0, 0.3543]], "relaxed_in": "r²SCAN", "starting_structure": "a calculated one from the Alexandria database"}, "values": {"unscreened_plasma_energy_of_free_electrons_eV": 2.59, "least_unscreened_plasma_energy_over_polarisations_eV": 1.13, "polarisation_of_plasmon_and_onset": "along b", "lowest_plasmon_eV": 12.43, "interband_onset_eV": null, "reflectance_percent": {"450 nm": 47, "550 nm": 48, "633 nm": 47, "650 nm": 46}, "permittivity_at_633_nm": {"ε1": 13, "ε2": 18}, "interband_ε2": {"0.5 eV": 4.8, "0.75 eV": 7.4, "1 eV": 10, "1.25 eV": 11, "1.5 eV": 9.5, "2 eV": 19, "3 eV": 15, "5 eV": 5.7}, "colour_CIELAB": {"L*": 74, "a*": 0, "b*": 0, "C*": 0}, "sunlight_absorbed_by_an_opaque_piece_percent": 56, "daylight_through_a_10_nm_film_percent": 23, "width_of_hyperbolic_range_eV": 0.48, "absorption_of_a_small_sphere_in_water_um2_per_um3": {"400 to 700 nm": 12, "700 to 1350 nm": 4.3}, "mean_interband_ε2_from_800_to_2500_nm": 8.9}, "ground_state": {"method": "r²SCAN", "program": "dft", "energy_above_hull_meV_per_atom": 10, "magnetic_order": "none"}, "notes_on_the_results": {"notes": ["The free electrons' plasma energy is 2.59 eV (3.0 along a, 3.1 along b and 1.1 along c). The plasmon is given for light polarised along b, where the crystal conducts best. That polarisation's ε₁ first rises through zero at 0.98 eV, but with an ε₂ of 3.9 that is too damped to count as a plasmon. With such a loss a zero counts only if its width is under a fifth of its energy, and this one's width is 0.27 eV, which depends on the assumed damping. The lowest zero that is sharp, or has little loss, is the plasmon at 12.43 eV. By axis, the lowest plasmons are: 0.67 eV along a, none under 8 eV (a zero at 0.98 eV is too damped) along b and none under 8 eV (a zero at 0.21 eV is too damped) along c.", "Up to 8 eV, the mean ε₂ of the transitions between bands has local peaks of 12 at 1.2 eV and 21 at 2.2 eV. For light polarised along b, the ε₂ of the transitions between bands is already over 1 at 0.3 eV, the lowest energy that is looked at, so no onset is given. A clear window, in which it stays under 1 just above the plasmon, is looked for only where the plasmon lies under 5 eV.", "At 633 nm, by axis, ε is 19 + 26i along a, 5.2 + 13i along b and 16 + 17i along c. Depending on the polarisation, it reflects 53% along a, 41% along b and 46% along c, a contrast of 13 points by the unrounded values.", "Between 0.5 and 5 eV, a small sphere of it in water absorbs with its most prominent peak at 0.90 eV, where its cross-section for each volume is 7.7 μm² per μm³ and ε is −2.4 + 4.6i for the polarisation that absorbs most. By 5 eV that cross-section has risen further, to 92. The sphere's plasmon needs ε₁ near −3.5 and a small ε₂.", "From 0.3 eV, the lowest energy that is looked at, to 0.78 eV the crystal is hyperbolic: ε₁ is negative for one polarisation and positive for another, and in both larger in size than ε₂. The loss matters least at 0.38 eV, where ε is −41 + 16i along a, −43 + 20i along b and 20 + 3.3i along c. Its upper end is set by the negative ε₁, and just beyond it ε is −6.6 + 6.7i along b."]}, "run_times": {"this_property": ["r²SCAN single point with independent-particle optics (7 atoms, 320 k-points, 160-point k-mesh for the optics, 102 bands, k·p interpolation between the k-points): 75 s on 4 vCPUs (AMD EPYC)."]}}